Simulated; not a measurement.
{"formula": "KAmS2", "space_group": "R-3m", "property": "band gap", "method": {"name": "HSE06, without phonons or spin–orbit coupling", "program": "our DFT code", "known_error": "We have no test on such magnets, and in our tests on four magnetic dioxides of actinides HSE06 missed the measured gap by 0.3 eV on average."}, "notes": ["The least direct gap is taken within one spin.", "With americium this gap may depend on the code: in our one test, of its diiodide, VASP's was 0.4 eV narrower than our DFT code's.", "HSE06's band edges were sought on its k-mesh, at points where the ground state's bands lie at or near their edges, and where its own levels pointed to a narrower gap. So a place that symmetry doesn't fix is usually taken from those bands, and is only rough.", "HSE06 with spin–orbit coupling isn't set up here for magnets.", "Spin–orbit coupling, which is left out, splits a partly filled f shell, and may change this gap markedly.", "Coordinates of k are in the reciprocal axes of the conventional cell.", "The remaining notes are on the crystal's structure and ground state.", "Nearly all the compounds of Am from which the hull is built are copies of like elements' compounds, so a missing competing phase is likelier than usual.", "A partly filled 5f shell has several states in r²SCAN, and a calculation can end in one that is up to 0.1 eV per atom above the lowest, with another gap and another ranking of the magnetic orders. In our tests against measurement, r²SCAN bound trivalent americium too weakly, by about 0.8 eV for each Am atom, and tetravalent by 0.4. So it can make americium divalent where it really isn't.", "The ground state's moments on americium are the spins alone, without the orbital moments that spin–orbit coupling brings. In trivalent americium, the usual kind, the orbital moment cancels the spin, so americium may really have no moment.", "r²SCAN puts the filled 5f levels of americium too high and the empty ones too low, which can close a gap, and then makes its magnetic order unreliable.", "r²SCAN+rVV10 can give a metal moments that are too large, or that the real one lacks, and can choose the wrong order."], "caution": "The crystal's structure or ground state is in some doubt; see the notes after the results.", "values": {"band_gap_eV": 1.4, "gap_type": "indirect", "valence_top_at": "Γ", "conduction_bottom_at": "near k = (0.36, 0.28, 0.5)", "least_direct_gap_eV": 2.14, "least_direct_gap_at": "zone-boundary point k = (0, 0, 1.5)", "band_gap_with_spin_orbit_eV": null}, "structure": {"cell": {"a": 4.146, "c": 21.493}, "sites": [["K", "3a", 0, 0, 0], ["Am", "3b", 0, 0, 0.5], ["S", "6c", 0, 0, 0.2347]], "relaxed_in": "r²SCAN+rVV10", "starting_structure": "a guess, made by putting other elements into another crystal's structure, with its cell estimated from like compounds, by learned potentials and a fit to DFT's volumes"}, "ground_state": {"method": "r²SCAN+rVV10", "program": "our DFT code", "energy_above_hull_meV_per_atom": 0, "band_gap_eV": 0.0, "band_gap_with_spin_orbit_eV": 0.0, "magnetic_order": "ferromagnetic", "kind_of_order_is_decided_in_this_method": false}, "notes_on_the_results": {"notes": ["Both edges belong to the majority spin.", "The structure was relaxed as a metal's, since r²SCAN+rVV10 leaves it no gap.", "The remaining notes are on the crystal's structure and ground state.", "The magnetic order is undecided, since the lowest states are too close to rank with confidence."]}, "run_times": {"this_property": ["Our DFT code, HSE06 single point with band energies, 3 runs (4 atoms, 196 k-points, spin-polarised): from 87 s to 2.4 min (both of those: bands at 4 k-points) on 16 vCPUs (Intel Xeon), summing to 5.7 min.", "Our DFT code, PBEsol+U single point, 2 runs (4 atoms, 36 k-points, spin-polarised): 4 to 11 s each on 4 vCPUs (Intel Xeon).", "Our DFT code, PBEsol+U search for the lowest filling of the orbitals (4 atoms, 36 k-points, spin-polarised, light settings): 9 s on 4 vCPUs (Intel Xeon).", "Together these used 93 vCPU-minutes."]}}